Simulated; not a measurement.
{"formula": "Mn3.75V1.25SiB2", "space_group": "I4/mcm", "property": "random alloy", "of": {"alloy": "(Mn1-xVx)5SiB2", "x": 0.25}, "method": {"name": "r²SCAN on a special quasirandom cell of 64 atoms, at 0 K and without the entropy of mixing", "program": "The DFT code, and icet 4.0 for the arrangement", "known_error": "We have no test on such alloys, and in our tests on eight alloys of two metals, the mixing energy missed the measured or fitted one by 17 meV per atom on average, and by 48 in Cu–Au."}, "notes": ["In our tests on metals, r²SCAN made strong magnets' moments 14% too large on average, and gave moments to many that have no magnetic order, which can also shift a mixing energy.", "V is spread evenly over 2 kinds of site, though real atoms may prefer one."], "structure": {"cell": {"a": 5.635, "c": 10.491}, "sites": [[{"Mn": 0.75, "V": 0.25}, "4c", 0, 0, 0], [{"Mn": 0.75, "V": 0.25}, "16l", 0.1697, 0.6697, 0.1366], ["Si", "4a", 0, 0, 0.25], ["B", "8h", 0.3828, 0.8828, 0]], "relaxed_in": "r²SCAN", "starting_structure": "one between the relaxed Mn5SiB2 and V5SiB2, both begun in the structure of Mn5SiB2, which is a calculated one from the Materials Project"}, "values": {"mixing_energy_meV_per_atom": 10.2, "interaction_parameter_eV_per_shared_site": 0.087, "formation_energy_eV_per_atom": -0.44, "net_spin_moment_μB_per_atom": 0.89, "mean_sizes_of_spin_moments_in_atomic_spheres_μB": {"Mn": 2.1, "V": 0.37, "Si": 0.1, "B": 0.11}, "density_g_per_cm3": 6.37, "volume_Å3_per_atom": 10.41, "volume_above_vegards_law_percent": 0.4}, "ground_state": {"method": "r²SCAN", "program": "dft", "energy_above_hull_meV_per_atom": 76}, "notes_on_the_results": {"notes": ["Among measured and predicted phases the hull is of Mn3Si (I4/mmm), VB (Cmcm) and MnB (Pnma), and lies 66 meV per atom below the end members in this structure, from which the mixing energy is taken.", "The mixing energy takes the end members on the cell's own k-points, and would be 10.3 meV per atom with them on their usual meshes. In our tests on small cells of metals, the k-points left errors of up to 4 meV per atom in the mixing energy.", "The cell's spins were started in the ferromagnetic order that was found for Mn5SiB2. No other start was tried, so a lower state may exist, and a real alloy's spins may be disordered. The mixing energy is taken from each end member's own lowest state, which for V5SiB2 has no moments.", "Of its spins, 6 of the 6 on V ended against the net moment, and none had turned over.", "The structure is the supercell's average, in Mn5SiB2's symmetry, and the atoms lie up to 0.07 Å from its sites. A learned potential took the relaxation's first steps, and DFT finished it.", "The formation energy is relative to antiferromagnetic δ-Mn (lower in r²SCAN than its usual form), bcc V, diamond Si and α-rhombohedral B."]}, "run_times": {"this_property": ["r²SCAN single point, 5 runs: from 8 s (16 atoms, 75 k-points, spin-polarised) to 88 s (32 atoms, 144 k-points, spin-polarised, light settings) on 4 vCPUs, summing to 2.5 min.", "r²SCAN single point, 12 runs (spin-polarised): from 7 s (16 atoms, 245 k-points, light settings) to 19 s (32 atoms, 144 k-points, light settings) on 16 vCPUs, summing to 2.3 min.", "r²SCAN single point, 4 runs (spin-polarised): from 3 s (32 atoms, 144 k-points, light settings) to 4 s (32 atoms, 294 k-points) on one H100 GPU, summing to 14 s.", "r²SCAN relaxation (16 atoms, 245 k-points, spin-polarised, 7 steps): 47 s on 4 vCPUs (Intel Xeon 6975P-C).", "r²SCAN relaxation, 2 runs (32 atoms, 128 k-points, spin-polarised): 6 s (6 steps) and 6 s (8 steps) on one H100 GPU.", "r²SCAN relaxation (16 atoms, 200 k-points, spin-polarised, 7 steps): 10 s on 16 vCPUs (AMD EPYC).", "r²SCAN single point, with its SCF unconverged (16 atoms, 288 k-points, spin-polarised, light settings): 7.1 min on 4 vCPUs (Intel Xeon Platinum 8488C).", "r²SCAN single point (16 atoms, 288 k-points, spin-polarised, light settings): 17 s on one H100 GPU.", "r²SCAN single point (16 atoms, 245 k-points, spin-polarised, light settings): 8.1 min on 4 vCPUs (Intel Xeon 6975P-C).", "r²SCAN single point with band energies (16 atoms, 600 k-points, bands at 153 k-points, spin-polarised): 17 s on 16 vCPUs (AMD EPYC).", "The learned potential PET-OMat, first guess at the structure, which DFT may not use (16 atoms): 8 s on 4 vCPUs (AMD EPYC).", "r²SCAN single point, 7 runs (16 atoms): from 10 s (245 k-points, light settings) to 20 s (600 k-points) on 4 vCPUs (AMD EPYC), summing to 98 s.", "r²SCAN single point, 8 runs: from 12 s (16 atoms, 245 k-points, spin-polarised, light settings) to 9.5 min (64 atoms, 175 k-points, spin-polarised) on 16 vCPUs, summing to 12 min.", "r²SCAN relaxation, 2 runs (5 steps): 10 s (16 atoms, 245 k-points) and 9.1 min (64 atoms, 80 k-points, spin-polarised) on 16 vCPUs (AMD EPYC).", "r²SCAN single point with band energies (16 atoms, 245 k-points, bands at 114 k-points): 11 s on 16 vCPUs (AMD EPYC).", "The learned potential PET-OMat, relaxations of the shaken end members, with the choice of their supercell (64 atoms): 23 s on 4 vCPUs (AMD EPYC).", "icet and the learned potential PET-OMat, search for a special quasirandom structure, and its relaxation to start DFT from (64 atoms): 27 s on 4 vCPUs (AMD EPYC).", "Together these used 7.9 vCPU-hours and 44 s of an H100.", "Its runs, timed or not, include those on its pure end members."]}}